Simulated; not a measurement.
{"formula": "TiRhBi", "space_group": "F-43m", "property": "band gap", "method": {"name": "HSE06, without phonons or spin–orbit coupling, but for the values that name the coupling", "program": "dft"}, "notes": ["The change that spin–orbit coupling makes to the gap is from HSE06 made self-consistent with it."], "structure": {"cell": {"a": 6.231}, "sites": [["Ti", "4a", 0, 0, 0], ["Rh", "4c", 0.25, 0.25, 0.25], ["Bi", "4b", 0.5, 0.5, 0.5]], "relaxed_in": "r²SCAN", "starting_structure": "a calculated one from the Open Quantum Materials Database"}, "values": {"band_gap_eV": 1.28, "gap_type": "indirect", "valence_top_at": "Γ", "conduction_bottom_at": "X", "least_direct_gap_eV": 2.06, "least_direct_gap_at": "Γ", "band_gap_with_spin_orbit_eV": 1.22, "least_direct_gap_with_spin_orbit_eV": 2.07}, "ground_state": {"method": "r²SCAN", "program": "dft", "energy_above_hull_meV_per_atom": 0, "band_gap_eV": 0.91, "band_gap_with_spin_orbit_eV": 0.87, "magnetic_order": "none"}, "notes_on_the_results": {"on_the_method": {"known_error": "In our tests on 13 compounds of Ru, Rh or Os without moments, to which it gave under 2.3 eV, HSE06's gap was always wider than the measured one, by 0.35 eV on average."}}, "run_times": {"this_property": ["HSE06 single point with band energies (3 atoms, 6×6×6 k-mesh, bands at 3 k-points): 12 s on 16 vCPUs (AMD EPYC).", "HSE06 single point (3 atoms, 4×4×4 k-mesh): 5 s on 16 vCPUs (AMD EPYC).", "HSE06+SOC single point (3 atoms, 4×4×4 k-mesh): 14 s on 16 vCPUs (AMD EPYC).", "Together these used 8.3 vCPU-minutes."]}}